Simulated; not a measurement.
{"formula": "Nb6RuIr5", "space_group": "C2/m", "property": "Mössbauer parameters", "of": {"nucleus": "99Ru"}, "method": {"name": "r²SCAN", "program": "dft", "known_error": "In our tests its isomer shifts missed 11 measured ones by 0.06 mm/s on average, of a range of 1.9."}, "notes": ["The parameters are for atoms at rest. Velocities are for the γ ray of 89.4 keV. The coupling is eQVzz, for the excited level's tabulated quadrupole moment Q of +231 mb (Stone, IAEA, INDC(NDS)-0833, 2021).", "The isomer shift is against Ru metal, from the density at the nucleus by a straight line that is fitted to the measured shifts of 11 sites. Four of those are complex ions, which we calculated in salts of our own choice. We haven't compared this nucleus's calculated couplings with measured ones.", "Spin–orbit coupling is left out, which can move the gradients at and beside Ir. In our tests it moved some heavy elements' by next to nothing, and Bi's in Bi₂Se₃ by over half."], "structure": {"cell": {"a": 13.812, "b": 5.758, "c": 4.787, "beta": 93.36}, "sites": [["Nb", "4g", 0, 0.2491, 0], ["Nb", "8j", 0.166, 0.2495, 0.6623], ["Ru", "2c", 0, 0, 0.5], ["Ir", "2d", 0, 0.5, 0.5], ["Ir", "4i", 0.1678, 0, 0.1628], ["Ir", "4i", 0.3337, 0, 0.835]], "relaxed_in": "r²SCAN", "starting_structure": "a calculated one from the Alexandria database"}, "values": {"sites": {"Ru": {"isomer_shift_mm_per_s": -0.02, "quadrupole_coupling_mm_per_s": 0.46, "Vzz_1e21_V_per_m2": 5.98, "asymmetry": 0.09, "Vzz_axis": "at 47° to its shortest bond (to Nb)"}}}, "ground_state": {"method": "r²SCAN", "program": "dft", "energy_above_hull_meV_per_atom": 47, "magnetic_order": "none"}, "notes_on_the_results": {"notes": ["By Löwdin's projections, Ru's d orbitals hold 7.33 electrons, and dxy + dx²−y² − (dxz + dyz)/2 − dz² is −0.02, with z along the axis of Vzz. These counts move charge from anions to cations, so they compare only between sites with like neighbours, and to about 0.03 electron. A positive imbalance makes Vzz more positive, but uneven p orbitals, which aren't counted, often outweigh it."]}, "run_times": {"this_property": ["r²SCAN single point with electric field gradients, 2 runs (12 atoms): 13 s (480 k-points) and 28 s (1,008 k-points) on 16 vCPUs (AMD EPYC).", "r²SCAN single point (12 atoms, 480 k-points): 13 s on 16 vCPUs (AMD EPYC).", "Together these used 14 vCPU-minutes."]}}